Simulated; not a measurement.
{"formula": "Ce3Pr2NdN6", "space_group": "C2/m", "property": "band gap", "method": {"name": "HSE06, without phonons or spin–orbit coupling", "program": "our DFT code", "known_error": "In our tests HSE06 left no gap in two magnets that are measured to have one of about 1 eV or more."}, "notes": ["The calculation keeps the crystal's symmetry, so it could miss a gap that needs orbitals or charges to order, or atoms to pair.", "The remaining notes are on the crystal's structure and ground state.", "Pr and Nd are calculated as trivalent, with their 4f electrons held in the core, so those moments and levels are left out. Their PAW files are pslibrary's, regenerated with an added f projector that was set by agreement with VASP.", "r²SCAN leaves the 4f electron of trivalent Ce at the Fermi level, which can make an insulator a metal. A partly filled 4f shell has several states in r²SCAN, and a calculation can end in one that is up to 0.1 eV per atom above the lowest.", "r²SCAN can give a metal moments that are too large, or that the real one lacks, and can choose the wrong order."], "values": {"band_gap_eV": 0.0, "sizes_of_the_largest_moments_within_atomic_spheres_μB": {"Ce": 0.76}}, "structure": {"cell": {"a": 6.269, "b": 10.858, "c": 6.278, "beta": 109.43}, "sites": [["Ce", "2a", 0, 0, 0], ["Ce", "4g", 0, 0.3336, 0], ["Pr", "4h", 0, 0.1667, 0.5], ["Nd", "2d", 0, 0.5, 0.5], ["N", "4i", 0.2574, 0, 0.7649], ["N", "8j", 0.2464, 0.1655, 0.2353]], "relaxed_in": "r²SCAN", "starting_structure": "a calculated one from the Alexandria database"}, "ground_state": {"method": "r²SCAN", "program": "our DFT code", "energy_above_hull_meV_per_atom": 0, "band_gap_eV": 0.0, "magnetic_order_without_the_4f_moments_of_Pr_and_Nd": "antiferromagnetic"}, "run_times": {"this_property": ["Our DFT code, HSE06 single point with band energies, 2 runs (24 atoms, 45 k-points, bands at 11 k-points, spin-polarised): 38 to 62 min each on 32 vCPUs (Intel Xeon).", "Our DFT code, PBEsol+U single point, with its SCF unconverged (24 atoms, 9 k-points, spin-polarised): 4.5 min on 4 vCPUs (Intel Xeon).", "Our DFT code, PBEsol+U single point, 2 runs (24 atoms, 9 k-points, spin-polarised): 28 to 45 s each on 4 vCPUs (Intel Xeon).", "Our DFT code, PBEsol+U search for the lowest filling of the orbitals (24 atoms, 9 k-points, spin-polarised, light settings): 6.4 min on 4 vCPUs (Intel Xeon).", "Together these used 54 vCPU-hours."]}}